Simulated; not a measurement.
{"formula": "LaBi3Fe4O12", "space_group": "Pm", "property": "magnetic ground state among collinear orders", "method": {"name": "r²SCAN+U (U = 2.5 eV on Fe)", "program": "dft", "known_error": "On oxides and halides with a U in our tests, it told rightly whether a magnet has a net moment or is an antiferromagnet in 158 of 184, missed measured ordered moments by 0.3 μB on average, and gave an order to 10 of 11 that really have none. Its competing phases and elements may have used any of our builds. Put on one zero, their energies agreed within 0.13 meV per atom in nine of ten, but about one magnetic run in fifty ended in another state."}, "notes": ["The moments are spins alone, and a site's is that within a sphere whose radius is about 0.4 of its atom's shortest bond.", "A label such as Fe1 counts that element's sites, in the structure's order.", "The values with spin–orbit coupling rest on a further run, with no atom moved and the spins started along c. All the others leave it out.", "In our tests on oxides, the gap in r²SCAN with a U missed measured ones by 0.5 eV on average, and was about as often too wide as too narrow.", "With spin–orbit coupling a gap in r²SCAN+U is usually too narrow, so it needn't be nearer the real one than the gap without."], "caution": "Some of these results are doubtful; see the notes after them.", "values": {"magnetic_order": "antiferromagnetic", "kind_of_order_is_decided_in_this_method": true, "net_moment_μB_per_formula_unit": 0.0, "site_moments_μB": {"Fe1": [3.94, -3.94], "Fe2": [3.94, -3.94]}, "with_spin_orbit": {"sizes_of_spin_moments_μB": {"Fe": 3.93}}, "without_it_on_the_same_k_points": {"sizes_of_spin_moments_μB": {"Fe": 3.94}}, "list_of_orders": [{"order": "the ground state's order (spins opposed in all of the Fe2–Fe2 pairs at 3.90 Å, all of the Fe1–Fe2 pairs at 3.91 Å, all of the Fe1–Fe1 pairs at 3.92 Å, all of the Fe1–Fe2 pairs at 3.94 Å, all of the Fe1–Fe1 pairs at 3.94 Å, all of the Fe1–Fe2 pairs at 3.96 Å and none of the Fe1–Fe1 pairs at 5.47 Å)", "energy_meV_per_magnetic_atom": -201}, {"order": "spins opposed in none of the Fe2–Fe2 pairs at 3.90 Å, all of the Fe1–Fe2 pairs at 3.91 Å, none of the Fe1–Fe1 pairs at 3.92 Å, all of the Fe1–Fe2 pairs at 3.94 Å, all of the Fe1–Fe1 pairs at 3.94 Å, all of the Fe1–Fe2 pairs at 3.96 Å and none of the Fe1–Fe1 pairs at 5.47 Å", "energy_meV_per_magnetic_atom": -173}, {"order": "spins opposed in all of the Fe2–Fe2 pairs at 3.90 Å, all of the Fe1–Fe2 pairs at 3.91 Å, all of the Fe1–Fe1 pairs at 3.92 Å, all of the Fe1–Fe2 pairs at 3.94 Å, none of the Fe1–Fe1 pairs at 3.94 Å, all of the Fe1–Fe2 pairs at 3.96 Å and none of the Fe1–Fe1 pairs at 5.47 Å", "energy_meV_per_magnetic_atom": -171}, {"order": "parallel spins", "energy_meV_per_magnetic_atom": 0}]}, "structure": {"cell": {"a": 5.462, "b": 7.84, "c": 5.645, "beta": 90.47}, "sites": [["La", "1a", 0.002, 0, 0.0025], ["Bi", "1a", 0.4848, 0, 0.5056], ["Bi", "1b", 0.497, 0.5, 0.4111], ["Bi", "1b", 0.9826, 0.5, 0.9114], ["Fe", "2c", 0.4894, 0.2508, 0.958], ["Fe", "2c", 0.9915, 0.2519, 0.4595], ["O", "1a", 0.5651, 0, 0.9354], ["O", "1a", 0.896, 0, 0.4377], ["O", "1b", 0.0846, 0.5, 0.482], ["O", "1b", 0.3946, 0.5, 0.993], ["O", "2c", 0.1894, 0.2124, 0.7561], ["O", "2c", 0.2898, 0.2017, 0.2574], ["O", "2c", 0.6885, 0.2947, 0.66], ["O", "2c", 0.7933, 0.2954, 0.1582]], "relaxed_in": "r²SCAN+U (U = 2.5 eV on Fe)", "starting_structure": "a calculated one from the Materials Project"}, "ground_state": {"method": "r²SCAN+U", "program": "dft", "energy_above_hull_meV_per_atom": 21}, "notes_on_the_results": {"notes": ["By their coarse meshes of k-points, the list's energies can be several meV off.", "Spins are opposed in all of the Fe2–Fe2 pairs at 3.89 Å and in all of the Fe1–Fe2 pairs at 3.90 Å. The spins form alternating (011) layers, 2.3 Å apart. The pairs that O bridges at over 140° are Fe–O–Fe at 3.90 Å (148 to 152°) and 3.94 Å (149 to 155°), all opposed.", "This is the lowest state found from 35 collinear starts. The list's distances and energies, per Fe, are from rougher runs with fewer k-points, on the structure relaxed from parallel spins. With the two compared states relaxed and with the full k-points, this state lies 207 meV per Fe below parallel spins. The list leaves out further states, from −145 up."]}}